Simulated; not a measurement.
{"formula": "La2PdPtSn4", "space_group": "Pm", "property": "electric field gradients and quadrupole couplings", "method": {"name": "r²SCAN", "program": "our DFT code", "known_error": "These runs use's own PAW data, which differ from the ground state's."}, "notes": ["The gradients are for atoms at rest. Vzz is the tensor's principal value of largest size. A coupling is the size of eQVzz/h, for the isotope's tabulated quadrupole moment Q (Stone, IAEA, INDC(NDS)-0833, 2021). A site's number counts its element's sites in the structure's order.", "Spin–orbit coupling is left out, which can move the gradients at and beside Pt and Sn. In our tests it moved some heavy elements' by next to nothing, and Bi's in Bi₂Se₃ by over half.", "We haven't compared a gradient at Pt with measurement, so the known error doesn't cover it."], "values": {"sites": {"La1": {"Vzz_1e21_V_per_m2": 5.54, "asymmetry": 0.33, "isotope": "139La", "quadrupole_coupling_size_MHz": 27.6, "highest_NQR_line_MHz": 5.85}, "La2": {"Vzz_1e21_V_per_m2": 5.23, "asymmetry": 0.36, "isotope": "139La", "quadrupole_coupling_size_MHz": 26.0, "highest_NQR_line_MHz": 5.51}, "Pd": {"Vzz_1e21_V_per_m2": -1.81, "asymmetry": 0.18, "isotope": "105Pd", "quadrupole_coupling_size_MHz": 28.9, "highest_NQR_line_MHz": 8.63}, "Pt": {"Vzz_1e21_V_per_m2": -4.16, "asymmetry": 0.39, "Vzz_axis": "at 14° to its shortest bond (to Sn)"}, "Sn1": {"Vzz_1e21_V_per_m2": -14.6, "asymmetry": 0.28}, "Sn2": {"Vzz_1e21_V_per_m2": -16.1, "asymmetry": 0.29}, "Sn3": {"Vzz_1e21_V_per_m2": -15.3, "asymmetry": 0.26}, "Sn4": {"Vzz_1e21_V_per_m2": -14.7, "asymmetry": 0.01}}}, "structure": {"cell": {"a": 4.627, "b": 4.594, "c": 9.761, "beta": 102.34}, "sites": [["La", "1a", 0, 0, 0], ["La", "1b", 0.2815, 0.5, 0.4456], ["Pd", "1a", 0.8162, 0, 0.5752], ["Pt", "1b", 0.4773, 0.5, 0.8718], ["Sn", "1a", 0.3855, 0, 0.7223], ["Sn", "1a", 0.7703, 0, 0.3027], ["Sn", "1b", 0.511, 0.5, 0.1434], ["Sn", "1b", 0.9047, 0.5, 0.722]], "relaxed_in": "r²SCAN", "starting_structure": "a calculated one from the Open Quantum Materials Database"}, "ground_state": {"method": "r²SCAN", "program": "our DFT code", "energy_above_hull_meV_per_atom": 4, "magnetic_order": "none"}, "notes_on_the_results": {"notes": ["By Löwdin's projections in our DFT code, Pt's d orbitals hold 9.05 electrons, and dxy + dx²−y² − (dxz + dyz)/2 − dz² is −0.03, with z along the axis of Vzz. These counts move charge from anions to cations, so they compare only between sites with like neighbours, and to about 0.03 electron. A positive imbalance makes Vzz more positive, but uneven p orbitals, which aren't counted, often outweigh it.", "The gradient at Pd and Pt is what is left of large parts that cancel. In our repeats of gradients over 0.3 × 10²¹ V/m² that passed our other checks, our DFT code's and VASP's sizes differed by over a quarter at 3 of 36 sites of Pd.", "At La1, La2, Pd, Sn1, Sn2, Sn3 and Sn4, a coarser mesh of k-points may change the gradient by up to a quarter, or by 0.04 × 10²¹ V/m² where it is small."]}, "run_times": {"this_property": ["Our DFT code, r²SCAN single point with electric field gradients (8 atoms, 1,890 k-points): 92 s on 16 vCPUs (Intel Xeon).", "Our DFT code, r²SCAN single point with electric field gradients on a coarser k-mesh as a check (8 atoms, 968 k-points): 3.5 min on 4 vCPUs (Intel Xeon).", "Our DFT code, r²SCAN single point (8 atoms, 432 k-points): 23 s on 16 vCPUs (AMD EPYC).", "Together these used 44 vCPU-minutes."]}}